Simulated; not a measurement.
{"formula": "Cs3Li2PuBr8", "space_group": "P-3m1", "property": "relaxed structure and formation energy", "method": {"name": "r²SCAN+U (U = 1 eV on Pu)", "program": "dft", "known_error": "On 18 oxides and halides of Np and Pu in our tests, each left out of the fit of its elements' energies, it missed measured formation enthalpies by 0.04 eV per atom on average, but, partly against estimated enthalpies, it put some halides 0.05 to 0.27 too low."}, "notes": ["A learned potential took the relaxation's first steps, and DFT finished it. No distortion of lower symmetry was looked for, except any that an order of spins or orbitals brings, so the crystal may be unstable against one.", "The values with spin–orbit coupling rest on a further run, with no atom moved and the spins started along c. All the others leave it out.", "The hull is built from a list of measured and predicted phases of these elements, in the same method. Most of those were relaxed by a learned potential and then loosely by DFT, which in a few left the potential's cell as it was.", "The energies of the metals with a U, and of O₂, F₂ and Cl₂, each have a shift that is fitted to measured formation enthalpies.", "The density takes Pu's mass number as 244.", "A label such as Cs1 counts that element's sites, in the structure's order.", "The formation energy is relative to bcc Cs, bcc Li, Pu's fitted energy and solid Br₂.", "Our list of phases has no other structure of this formula, so none was compared.", "The moments on plutonium are the spins alone, without the orbital moment, which opposes the spin and is usually as large or larger. The real moments on plutonium, and their order, may be quite different, or they may vanish. With five 5f electrons plutonium's real moment is about 1 μB at most, and with six it is zero, so a larger spin here doesn't mean a larger real moment.", "Plutonium has no stable isotope, so this crystal is radioactive.", "The formation energy isn't corrected for spin–orbit coupling.", "In our tests on NpO₂ and PuO₂, the gap in r²SCAN+U was 0.9 to 1.4 eV too narrow (against the measured gaps in McCleskey et al., J. Appl. Phys. 113, 013515, 2013).", "r²SCAN+U can choose the wrong magnetic order, or give one to a crystal that really has none."], "caution": "Some of these results are doubtful; see the notes after them.", "values": {"formation_energy_eV_per_atom": -1.923, "energy_above_hull_meV_per_atom": 61, "band_gap_eV": 1.81, "gap_is_direct": false, "least_direct_gap_eV": 1.82, "density_g_per_cm3": 3.98, "volume_Å3_per_atom": 38.64, "magnetic_order": "ferromagnetic", "kind_of_order_is_decided_in_this_method": false, "net_moment_μB_per_formula_unit": 5.0, "band_gap_with_spin_orbit_eV": 1.81, "dimensions_of_bonding": 3, "is_polar": false, "nearest_neighbours_Å": {"Li–Br": 2.34, "Pu–Br": 2.86, "Cs–Br": 3.38}, "neighbours": {"Cs1": "12 Br (6 at 4.05 and 6 at 4.54 Å) [distorted CsBr₁₂ icosahedron]", "Cs2": "10 Br (1 at 3.38, 3 at 3.87 and 6 at 3.93 Å)", "Li": "4 Br (1 at 2.34 and 3 at 2.60 Å) [LiBr₄ tetrahedron, uneven bonds, angles 97 to 120°]", "Pu": "6 Br at 2.86 Å [PuBr₆ octahedron]", "Br1": "1 Li at 2.34 Å and 4 Cs (1 at 3.38 and 3 at 4.54 Å)", "Br2": "1 Li at 2.60 Å, 1 Pu at 2.86 Å and 4 Cs (1 at 3.87, 2 at 3.93 and 1 at 4.05 Å)"}, "lowest_mixture_of_other_formulas": [{"formula": "Cs3PuBr6", "space_group": "P2_1/c", "share_of_atoms": 0.714, "formation_energy_eV_per_atom": -2.081, "structure_is_by_analogy": true}, {"formula": "LiBr", "space_group": "P6_3mc", "share_of_atoms": 0.286, "formation_energy_eV_per_atom": -1.743, "structure_is_from": "the Materials Project"}], "energy_above_that_mixture_meV_per_atom": 61}, "structure": {"cell": {"a": 7.841, "c": 10.161}, "sites": [["Cs", "1a", 0, 0, 0], ["Cs", "2d", "1/3", "2/3", 0.361], ["Li", "2d", "1/3", "2/3", 0.7983], ["Pu", "1b", 0, 0, 0.5], ["Br", "2d", "1/3", "2/3", 0.0284], ["Br", "6i", 0.1677, 0.8323, 0.6705]], "relaxed_in": "r²SCAN+U (U = 1 eV on Pu)", "before_relaxation": {"source": "a calculated one from the Alexandria database", "space_group": "P-3m1", "cell": {"a": 7.926, "c": 10.299}, "sites": [["Cs", "1a", 0, 0, 0], ["Cs", "2d", "1/3", "2/3", 0.3522], ["Li", "2d", "1/3", "2/3", 0.7926], ["Pu", "1b", 0, 0, 0.5], ["Br", "2d", "1/3", "2/3", 0.0222], ["Br", "6i", 0.1665, 0.8335, 0.6679]]}}, "notes_on_the_results": {"notes": ["Through its 4 Br, Li shares corners with 3 Pu. Through its 6 Br, Pu shares corners with 6 Li. That count leaves out Cs.", "The LiBr in the mixture lies 7 meV per atom below its usual form, which is in space group Fm-3m (COD 9008664).", "The magnetic order is undecided, since the lowest states are too close to rank with confidence. The spins lie 7.8 Å or more apart and hardly couple, so they would be paramagnetic at all but the lowest temperatures.", "Occupations of the f shells' natural orbitals, out of 1 for each spin, with U = 1 eV on Pu: Pu, majority 1.00 × 3, 0.99 × 2, 0.08, 0.07 and minority 0.04 × 2, 0.03, 0.02 × 2, 0.01, 0.00. These 5f orbitals are found without spin–orbit coupling, which would mix them, so the real states are combinations of them.", "The electrons with a U may settle in several states, and this is the lowest that a search found in this cell. The orbitals with a U have less symmetry than the starting structure, and the atoms were free to follow.", "The band gap is indirect, from a point near k = (0.33, 0.33, 0) to M. At their nearest, the two edges' k-points lie 0.26 Å⁻¹ apart. Both edges of the gap belong to the majority spin. The least direct gap within one spin lies at a point near k = (0.33, 0.25, 0). Here k is in the reciprocal axes of the conventional cell."]}, "run_times": {"relaxation_and_ground_state": ["The learned potential PET-OMat, first guess at the structure, which DFT may not use (14 atoms): 20 s on 4 vCPUs (AMD EPYC).", "r²SCAN+U single point, 12 runs (14 atoms, spin-polarised): from 31 s (16 k-points, light settings) to 5.2 min (18 k-points) on 4 vCPUs (Intel Xeon), summing to 22 min.", "r²SCAN+U single point, 5 runs (28 atoms, spin-polarised, light settings): from 18 s (9 k-points) to 31 s (12 k-points) on 16 vCPUs (Intel Xeon), summing to 2.0 min.", "r²SCAN+U search for the lowest filling of the orbitals, 2 runs (14 atoms, 9 k-points, spin-polarised, light settings): 46 s to 5.8 min each on 4 vCPUs (Intel Xeon).", "r²SCAN+U relaxation, 5 runs (spin-polarised): from 85 s (14 atoms, 18 k-points, 3 steps) to 5.7 min (28 atoms, 48 k-points, 2 steps) on 16 vCPUs (Intel Xeon), summing to 15 min.", "r²SCAN+U single point with band energies, 3 runs (14 atoms, spin-polarised): from 32 s (18 k-points, bands at 14 k-points) to 89 s (96 k-points, bands at 58 k-points) on 16 vCPUs (Intel Xeon), summing to 3.3 min.", "r²SCAN+U+SOC single point with band energies (14 atoms, 18 k-points, bands at 14 k-points): 4.3 min on 16 vCPUs (Intel Xeon).", "Together these used 8.5 vCPU-hours."]}}